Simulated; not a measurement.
{"formula": "Cd2SeS", "space_group": "P3m1", "property": "point defect", "of": {"defect": "interstitial H"}, "method": {"name": "HSE06 supercell at one k-point, with the atoms held where r²SCAN+rVV10 left them after a search in PBEsol, and corrected for its size", "program": "VASP 6.6.1, with our DFT code for the band gap and the permittivities, and pydefect 0.10.1 for the correction", "known_error": "Hydrogen's levels were 0.09 eV from measured ones on average in eight semiconductors."}, "notes": ["Charges from +1 to −1 were calculated, in a supercell of 48 atoms whose images lie 10.9 Å apart. There, at one mean-value k-point, away from Γ, VASP relaxed eleven defect structures with PBEsol, and then, with r²SCAN+rVV10, the best at each charge that the defect held. A relaxation stops, often at its first step in the second functional, once it is predicted to gain under 4 meV more in the first or 8 meV in the second, and that gain is counted. One that runs out of steps may have up to 50 meV left. The size correction (after Kumagai and Oba) uses a static permittivity of 9.1 to 9.6 by axis.", "Only its likeliest places were calculated, so a lower one may have been missed. Only the nearest neighbours are listed, so longer bonds may be left out.", "A shallow level's depth isn't the hybrid's own, since the model takes its mass and permittivity from the study in r²SCAN.", "The remaining notes are on the crystal's structure and ground state.", "The gap in r²SCAN+rVV10 is typically 20 to 30% too narrow, by our tests."], "values": {"host_band_gap_eV": 1.73, "stable_charges": [1, 0], "transition_levels": [{"charges": "+1/0", "above_valence_band_eV": 1.71, "below_conduction_band_eV": 0.02, "kind": "shallow donor"}]}, "structure": {"cell": {"a": 4.227, "c": 6.896}, "sites": [["Cd", "1a", 0, 0, 0], ["Cd", "1b", "1/3", "2/3", 0.4787], ["Se", "1a", 0, 0, 0.6162], ["S", "1b", "1/3", "2/3", 0.111]], "relaxed_in": "r²SCAN+rVV10", "starting_structure": "a calculated one from the Materials Project"}, "ground_state": {"method": "r²SCAN+rVV10", "program": "our DFT code", "energy_above_hull_meV_per_atom": 7, "magnetic_order": "none"}, "notes_on_the_results": {"notes": ["VASP then ran HSE06 on three of the defect's structures and on the perfect cell, with the atoms held. Those are the states that were stable in r²SCAN or might become so, and the hybrid hasn't tested any other charge. The valence-band top is the perfect cell's highest level, moved by r²SCAN's step from its k-point to the true top, and the gap of 1.7 eV is HSE06's by our DFT code.", "As the Fermi level rises through the gap, the defect's charge goes from +1 to 0. (+1/0) is shallow: no deeper state of its electron was found, and a hydrogen-like model with a calculated band mass of 0.14 free-electron masses binds it by roughly 0.022 eV. No negative state was found to be stable in the gap (though the crossing (+1/−1) lies only 0.15 eV inside the conduction band).", "Counting from the valence-band top, the study from r²SCAN+rVV10's energies, in the same gap, has (+1/−1) at 1.68 eV.", "At a charge of +1, it has 1 S at 1.35 Å, and one Cd atom has moved 1.0 Å away from it."]}, "run_times": {"this_property": ["Our DFT code, r²SCAN single point, 2 runs (4 atoms): 7 s (144 k-points) and 11 s (450 k-points) on 4 vCPUs (AMD EPYC).", "Our DFT code, r²SCAN single point with band energies, 3 runs (4 atoms): from 7 s (144 k-points, bands at 3 k-points) to 11 s (240 k-points, bands at 4 k-points) on 4 vCPUs (AMD EPYC), summing to 28 s.", "Our DFT code, HSE06 single point (4 atoms, 196 k-points): 14 s on 16 vCPUs (AMD EPYC).", "Our DFT code, r²SCAN DFPT Γ-point phonons, permittivity and Born charges with their ground state (4 atoms, 243 k-points, further k-points of its own for the field's response): 39 s on 16 vCPUs (AMD EPYC).", "pydefect, finite-size charge corrections, 13 runs: 2 to 3 s each on 4 vCPUs, summing to 37 s.", "Its runs, timed or not, include those on the perfect crystal, and the semilocal search for the defect's structures."]}}